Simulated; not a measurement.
{"formula": "EuPtIn4", "space_group": "Cmcm", "property": "relaxed structure and formation energy", "method": {"name": "r²SCAN", "program": "dft", "known_error": "On alloys and other crystals with few anions or none in our tests, it missed measured formation enthalpies by 0.05 eV per atom and volumes by 1.5% on average. Its competing phases and elements may have used one too. Put on one zero, their energies agreed within 0.13 meV per atom in nine of ten, but about one magnetic run in fifty ended in another state."}, "notes": ["A learned potential took the relaxation's first steps, and DFT finished it. No distortion of lower symmetry was looked for, except any that an order of spins or orbitals brings, so the crystal may be unstable against one.", "The values with spin–orbit coupling rest on a further run, with no atom moved and the spins started along c. All the others leave it out.", "The hull is built from a list of measured and predicted phases of these elements, in the same method. Most of those were relaxed by a learned potential and then loosely by DFT, which in a few left the potential's cell as it was.", "In our tests the cohesive energies of 22 transition metals missed by 0.4 eV per atom on average, and a compound carries its elements' errors in proportion.", "The states at the Fermi level are averaged over about 0.1 eV.", "A label such as In1 counts that element's sites, in the structure's order.", "The formation energy is relative to distorted bcc Eu (antiferromagnetic in r²SCAN), fcc Pt and tetragonal In.", "Our list of phases has no other structure of this formula, so none was compared.", "r²SCAN puts Eu's filled 4f levels too high, which narrows the gap of a compound of divalent Eu or closes it, and its volume can be 5% too small.", "r²SCAN can choose the wrong magnetic order in a metal."], "values": {"formation_energy_eV_per_atom": -0.642, "energy_above_hull_meV_per_atom": 0, "cohesive_energy_eV_per_atom": 3.55, "band_gap_eV": 0.0, "states_at_fermi_level_per_eV_per_atom": 0.39, "unenhanced_sommerfeld_coefficient_mJ_per_K2_per_mol_of_atoms": 0.91, "density_g_per_cm3": 9.33, "volume_Å3_per_atom": 23.92, "magnetic_order": "antiferromagnetic", "kind_of_order_is_decided_in_this_method": true, "net_moment_μB_per_formula_unit": 0.0, "formation_energy_with_spin_orbit_eV_per_atom": -0.637, "band_gap_with_spin_orbit_eV": 0.0, "states_at_fermi_level_with_spin_orbit_per_eV_per_atom": 0.47, "dimensions_of_bonding": 3, "is_polar": false, "nearest_neighbours_Å": {"Pt–In": 2.68, "In–In": 3.0, "Eu–In": 3.25}, "neighbours": {"Eu": "13 In at 3.25 to 3.84 Å and 2 Pt at 3.44 Å", "Pt": "7 In (1 at 2.68, 2 at 2.71 and 4 at 2.81 Å) and 2 Eu at 3.44 Å", "In1": "8 In (6 at 3.14 and 2 at 3.71 Å) and 4 Eu at 3.62 Å [distorted cuboctahedron]", "In2": "1 Pt at 2.68 Å, 8 In (4 at 3.14 and 4 at 3.38 Å) and 3 Eu (1 at 3.25 and 2 at 3.84 Å)", "In3": "3 Pt (1 at 2.71 and 2 at 2.81 Å), 6 In at 3.00 to 3.38 Å and 3 Eu (2 at 3.32 and 1 at 3.59 Å)"}, "lowest_mixture_of_other_formulas": [{"formula": "EuIn2", "space_group": "P6_3/mmc", "share_of_atoms": 0.5, "formation_energy_eV_per_atom": -0.647, "structure_is_from": "the Materials Project"}, {"formula": "PtIn2", "space_group": "Fm-3m", "share_of_atoms": 0.5, "formation_energy_eV_per_atom": -0.608, "structure_is_from": "the Materials Project"}], "energy_above_that_mixture_meV_per_atom": -14}, "structure": {"cell": {"a": 4.554, "b": 17, "c": 7.415}, "sites": [["Eu", "4c", 0, 0.3752, 0.25], ["Pt", "4c", 0, 0.7236, 0.25], ["In", "4a", 0, 0, 0], ["In", "4c", 0, 0.5661, 0.25], ["In", "8f", 0, 0.1835, 0.0475]], "relaxed_in": "r²SCAN", "before_relaxation": {"source": "a calculated one from the Open Quantum Materials Database", "space_group": "Cmcm", "cell": {"a": 4.556, "b": 16.935, "c": 7.468}, "sites": [["Eu", "4c", 0, 0.3715, 0.25], ["Pt", "4c", 0, 0.7246, 0.25], ["In", "4a", 0, 0, 0], ["In", "4c", 0, 0.5643, 0.25], ["In", "8f", 0, 0.1821, 0.0471]]}}, "notes_on_the_results": {"notes": ["The relaxed crystal is itself among the listed phases, one built by analogy with a form of SrPtIn₄."]}, "run_times": {"relaxation_and_ground_state": ["r²SCAN single point (12 atoms, 45 k-points, spin-polarised): 17 s on 4 vCPUs (AMD EPYC).", "r²SCAN single point, 14 runs (spin-polarised): from 15 s (12 atoms, 200 k-points, light settings) to 92 s (24 atoms, 192 k-points) on 16 vCPUs (AMD EPYC), summing to 8.0 min.", "r²SCAN relaxation, 4 runs (spin-polarised): from 29 s (12 atoms, 160 k-points, 5 steps) to 2.9 min (24 atoms, 192 k-points, 4 steps) on 16 vCPUs (AMD EPYC), summing to 4.9 min.", "r²SCAN single point with band energies (24 atoms, 192 k-points, bands at 250 k-points, spin-polarised): 3.5 min on 16 vCPUs (AMD EPYC).", "r²SCAN single point with density of states (24 atoms, 48 k-points, 384-point k-mesh for the density of states, spin-polarised): 2.1 min on 16 vCPUs (AMD EPYC).", "r²SCAN+SOC single point with density of states (24 atoms, 48 k-points, 384-point k-mesh for the density of states): 58 min on 16 vCPUs (AMD EPYC).", "Together these used 21 vCPU-hours."]}}